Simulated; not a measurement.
{"formula": "BiMnOsO6", "space_group": "P4_2nm", "property": "magnetocrystalline anisotropy and orbital moments", "method": {"name": "r²SCAN with spin–orbit coupling, by second variation with a local stand-in for r²SCAN's exchange–correlation kernel in the spins' response", "program": "dft", "known_error": "On 20 ferromagnetic metals in our tests, given their measured structures and orders, it had the measured easy direction for 15 and the anisotropy constant within a factor of two for 10, but another order can reverse its sign."}, "notes": ["These values belong to the calculated collinear order, which may well not be the real one, and another order would have others.", "The finest k-mesh has 1,600 points, with 130 empty bands and a smearing of 0.1 eV.", "In the calculated order, spins are opposed in half of the Mn–Os pairs at 3.28 Å and in half at 3.77 Å. The real crystal's pattern can be another.", "An element's sites are numbered as they come in the structure.", "The remaining notes are on the crystal's structure and ground state.", "The magnetic orders were compared without spin–orbit coupling, which is strong on Os, and can change which is lowest.", "r²SCAN+U can choose the wrong magnetic order, or give one to a crystal that really has none."], "caution": "The crystal's structure or ground state is in some doubt; see the notes after the results.", "structure": {"cell": {"a": 4.814, "c": 9.799}, "sites": [["Bi", "2a", 0, 0, 0], ["Mn", "2a", 0, 0, 0.3322], ["Os", "2a", 0, 0, 0.6669], ["O", "4c", 0.1768, 0.1768, 0.5124], ["O", "4c", 0.1932, 0.1932, 0.8061], ["O", "4c", 0.2228, 0.2228, 0.1722]], "relaxed_in": "r²SCAN+U (U = 1.7 eV on Mn)", "starting_structure": "a calculated one from the Alexandria database"}, "values": {"anisotropy_constant_MJ_per_m3": null}, "ground_state": {"method": "r²SCAN+U", "program": "dft", "energy_above_hull_meV_per_atom": 102, "magnetic_order": "ferrimagnetic", "kind_of_order_is_decided_in_this_method": false}, "notes_on_the_results": {"notes": ["None of the figures below is given as a value, since it is an oxide or a halide that comes out as a metal, which is often false and then spoils the anisotropy.", "Spin–orbit coupling is added to the collinear state by second variation. In r²SCAN the spin moments within atomic spheres are Mn ±3.92; Os 0.32 and −0.14 μB. This calculation leaves out the U, so its moments and gap differ from the ground state's. The magnetic atoms are taken to be those of Mn and Os.", "The easiest direction comes out as [1 −1 0]. Spins along [110] cost 1.97 meV per magnetic atom more, and along c, the hardest, 5.38. The barrier between the first two is K = 5.57 MJ/m³, to within about 0.63 from the k-points and their smearing. The order has less symmetry than the crystal, and these directions are for one of its domains.", "Orbital moments within atomic spheres, in second variation, with the spins along [1 −1 0] and then along [110], and positive where parallel to the atom's spin: Mn −0.008 and −0.007; Os −0.112 and −0.100; O2 0.004 and −0.005; O3 −0.009 and −0.007 μB.", "The remaining notes are on the crystal's structure and ground state.", "The magnetic order is undecided, since the lowest states are too close to rank with confidence.", "In its magnetic order, a distortion shifts atoms by up to 0.01 Å, which is averaged out in the structure that is given.", "The crystal comes out as a metal with its U, which suits insulators: a U favours moments, and an order of charges or orbitals that would open a gap can be missed.", "Spin–orbit coupling takes the ground state's density of states at the Fermi level from 0.20 to 0.26 per eV per atom."]}, "run_times": {"this_property": ["r²SCAN single point with force-theorem magnetic anisotropy, 2 runs (18 atoms, 200 k-points, spin-polarised): 85 s and 4.2 min (1,600-point k-mesh for the non-self-consistent bands) on 16 vCPUs (AMD EPYC).", "pymatgen, Ewald sums of magnetic dipoles: 1 s on 4 vCPUs (AMD EPYC).", "Together these used 89 vCPU-minutes."]}}